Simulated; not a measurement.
{"formula": "Pb2USe4", "space_group": "Pbam", "property": "electric field gradients and quadrupole couplings", "method": {"name": "r²SCAN+rVV10", "program": "dft", "known_error": "In our tests on 74 crystals, none a known magnet or with a U, 83 quadrupole couplings lay typically 10% from the measured ones, but small ones can be far off, and in four salts with nearly degenerate d orbitals Fe's Mössbauer splittings were mostly 1.6 to 3 times too large."}, "notes": ["The gradients are for atoms at rest. Vzz is the tensor's principal value of largest size. A site's number counts its element's sites in the structure's order.", "Spin–orbit coupling is left out, which can move the gradients at and beside Pb and U. In our tests it moved some heavy elements' by next to nothing, and Bi's in Bi₂Se₃ by over half.", "We haven't compared a gradient at Pb with measurement, so the known error doesn't cover it.", "The gradients are those of the magnetic state, whose order, uneven filling of the orbitals or slight distortion can give a site a gradient or an asymmetry that the structure's symmetry forbids. Where it makes a site's atoms differ, the largest is given.", "The remaining notes are on the crystal's structure and ground state.", "A partly filled 5f shell has several states in r²SCAN, and a calculation can end in one that is up to 0.1 eV per atom above the lowest, with another gap and another ranking of the magnetic orders.", "The ground state's moments on uranium are the spins alone, without the orbital moments that spin–orbit coupling brings. The real moments on uranium, and their order, may be quite different, or they may vanish.", "r²SCAN puts the filled 5f levels of uranium too high and the empty ones too low, so the real gap may be much wider than r²SCAN's.", "With spin–orbit coupling a gap in r²SCAN+rVV10 is usually too narrow, so it needn't be nearer the real one than the gap without.", "r²SCAN+rVV10 can choose the wrong magnetic order, or give one to a crystal that really has none."], "structure": {"cell": {"a": 7.629, "b": 12.951, "c": 4.26}, "sites": [["Pb", "4g", 0.1254, 0.332, 0], ["U", "2b", 0, 0, 0.5], ["Se", "4g", 0.2406, 0.0435, 0], ["Se", "4h", 0.1191, 0.7946, 0.5]], "relaxed_in": "r²SCAN+rVV10", "starting_structure": "a calculated one from the Alexandria database"}, "values": {"sites": {"Pb": {"Vzz_1e21_V_per_m2": -6.02, "asymmetry": 0.72, "Vzz_axis": "at 40° to its shortest bond (to Se)"}, "U": {"Vzz_1e21_V_per_m2": null}, "Se1": {"Vzz_1e21_V_per_m2": 11.5, "asymmetry": 0.5}, "Se2": {"Vzz_1e21_V_per_m2": -13.5, "asymmetry": 0.17}}}, "ground_state": {"method": "r²SCAN+rVV10", "program": "dft", "energy_above_hull_meV_per_atom": 28, "magnetic_order": "ferromagnetic"}, "notes_on_the_results": {"notes": ["In 10²¹ V/m², Vzz comes out as +8.97 (asymmetry 0.80) at U. That isn't given as a value, since the f shell may be partly filled, and this calculation can't be relied on for which of its orbitals are filled.", "By Löwdin's projections, Pb's p orbital along the axis of Vzz holds 0.55 electrons, and the two across it 0.51 each on average. These counts move charge from anions to cations, so they compare only between sites with like neighbours, and to about 0.03 electron. In our tests an imbalance of under 0.2 electron followed the gradient poorly."]}, "run_times": {"this_property": ["r²SCAN+rVV10 single point with electric field gradients (14 atoms, 96 k-points, spin-polarised): 7.2 min on 16 vCPUs (Intel Xeon).", "r²SCAN+rVV10 single point (14 atoms, 96 k-points, spin-polarised): 9.0 min on 16 vCPUs (Intel Xeon).", "Together these used 4.3 vCPU-hours."]}}